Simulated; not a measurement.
{"formula": "SrCu2SiP", "space_group": "I4mm", "property": "orbital make-up of the electronic states", "method": {"name": "r²SCAN, with Löwdin's projections of the states", "program": "our DFT code", "known_error": "In our tests on 61 crystals, our DFT code and VASP agreed within 0.05 eV on a centre and 1 point on a share nine times in ten, but another choice of orbitals often changes a share by 10 to 60% of itself, and typically moves a centre by 0.1 eV, or by 0.3 for an early metal's d and 0.7 for a metal's p."}, "notes": ["Our DFT code projects the states on free atoms' orbitals, made orthogonal by Löwdin's method, and our own script averages over energy, so counts and shares are approximate.", "A shell's centre is the mean energy of the middle 80% of its filled states, over all its element's atoms, and its marks are the means around their 10% and 90% points. Its count includes its share of the bonds, so a formally empty shell has one too.", "Energies are from the Fermi level, and states are counted down to −12 eV, or −17 for Si 3p and P 3p. A shell may have gaps between its marks, so its centre is a mean and needn't be a level. Weight in a distant band can pull a mark far out, and the centre too.", "Densities of states are of both spins, and are converged to about 5%, except beside narrow peaks and in dips. Those at the Fermi level are averaged over about 0.1 eV, so beside a steep edge they take in its tail.", "The rest of the states lies in shells that aren't named, such as most elements' outer s, or in no orbital, as between the atoms. Most metals' empty p shells aren't projected on, so their neighbours' counts and shares take in part of that weight.", "The empty d shell of Sr is projected on for the shares, and not for the counts.", "The d shell of Sr is wide enough to take in part of the neighbours' states, so its weight at the Fermi level can be too high."], "values": {"filled_shells": {"Cu 3d": {"electrons_per_atom": 9.7, "centre_eV": -3.44, "lower_mark_eV": -4.5, "upper_mark_eV": -2.2}, "Si 3p": {"electrons_per_atom": 3.5, "centre_eV": -3.24, "lower_mark_eV": -6.5, "upper_mark_eV": -0.6}, "P 3p": {"electrons_per_atom": 4.3, "centre_eV": -3.85, "lower_mark_eV": -6.4, "upper_mark_eV": -1.3}}, "states_at_the_fermi_level_per_eV_per_atom": 0.22, "mean_states_per_eV_per_atom_in_ranges_from_the_fermi_level": {"−1.5 to 0 eV": 0.34, "−0.3 to 0 eV": 0.26, "0 to 0.3 eV": 0.21, "0 to 1.5 eV": 0.2}, "shares_at_the_fermi_level_percent": {"Si 3p": 37, "Cu 3d": 18, "P 3p": 17, "Sr 4d": 16, "the rest": 12}, "states_at_the_fermi_level_per_eV_per_atom_of_its_element": {"Sr 4d": 0.18, "Cu 3d": 0.1, "Si 3p": 0.41, "P 3p": 0.19}}, "structure": {"cell": {"a": 4.128, "c": 9.894}, "sites": [["Sr", "2a", 0, 0, 0], ["Cu", "4b", 0, 0.5, 0.2486], ["Si", "2a", 0, 0, 0.3726], ["P", "2a", 0, 0, 0.6114]], "relaxed_in": "r²SCAN", "starting_structure": "a calculated one from the Open Quantum Materials Database"}, "ground_state": {"method": "r²SCAN", "program": "our DFT code", "energy_above_hull_meV_per_atom": 69, "magnetic_order": "none"}, "notes_on_the_results": {"notes": ["Within 1.5 eV of the Fermi level the density of states, per eV and atom and averaged over about 0.1 eV, is highest (0.66) at the lower end of that range. Within 1.5 eV of the Fermi level it is lowest (0.12) at +0.90 eV."]}, "run_times": {"this_property": ["Our DFT code, r²SCAN single point with density of states, 2 runs (5 atoms, 9×9×9 k-mesh, 17×17×17 k-mesh for the density of states): 42 to 44 s each on 4 vCPUs (AMD EPYC).", "Of these, the runs added for the analysis of the shells (methods run: r²SCAN) used 2.9 vCPU-minutes.", "Of these, the runs added for the analysis of the Fermi level (methods run: r²SCAN) used 2.8 vCPU-minutes.", "A calculation may also rest on runs that weren't added for it."]}}